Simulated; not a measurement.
{"property": "how strain changes a hop's barrier", "host": "zircon-type ZrSiO4", "formula": "ZrSiO4", "defect": "an interstitial B", "symbol": "B_i", "method": "Plane-wave PAW DFT, in a supercell of 180 sites with one k-point away from Γ, Gaussian smearing of 0.01 eV and no symmetry, at 0 K and without vibrations, dispersion or spin–orbit coupling. The starts are the lowest form and the highest saddle of the lowest path for long-range travel that a search with elastic bands had found in r²SCAN, without strain and with an older build. r²SCAN relaxed the atoms to 0.005 eV/Å without strain, and to 0.01 at each strain of the series. The saddle, to twice those forces, came from a minimum-mode search that tested its curvature and order once but not its ends, and was mostly followed by relaxations across that mode and our own Newton steps along it. HSE06, PBEsol and DD-r²SCAN each moved the atoms again, without strain. Each method has its own lattice and elastic constants, and its cutoff's middle is 570 eV in r²SCAN, 510 eV in HSE06, 510 eV in PBEsol and 570 eV in DD-r²SCAN. DD-r²SCAN is a dielectric-dependent global hybrid on r²SCAN, whose 25.7% of exact exchange is the inverse of r²SCAN's optical permittivity. Each relaxed cell was searched for lower electronic states. A strained one starts from the unstrained structure and magnetic order, so another form may come lower under strain. Dipoles come from the stress less the perfect supercell's, averaged over the defect's own symmetry. Charged formation energies have Kumagai and Oba's correction, with r²SCAN's static permittivity and its slope in the strain. Their dipoles take the band edge's own slope, in place of the program's estimated offset. A barrier is a plain difference of energies.", "known_error": "This kind missed its check against measurements. The main methods missed five measured migration volumes, all small, by 93% of their mean size on average. Only one was in a host with a gap, germanium, where r²SCAN has the right sign but over twice the size. No saddle's anisotropy was checked. A migration volume can depend on the supercell's size, mostly in oxides and Ge. In r²SCAN a larger supercell changed 13 of 77 migration volumes by over 10% and 0.5 Å³, with a median of 19% among those. Ten of them were among the 32 in oxides, and two among the five in Ge.", "definitions": "Strain and stress are positive in tension. The conventional cell's a lies along x and its b in the plane of x and y, and tensors are listed as xx, yy, zz, yz, xz and xy. The elastic dipole is minus the formation energy's slope in the strain, with the atoms' chemical potentials fixed. The relaxation volume is that energy's slope in the pressure, where 1 Å³ is 6.24 meV/GPa. It's the crystal's change of volume at a fixed number of sites. An atom's listed neighbours are only its nearest, and may leave out bonds that are over about a tenth longer. A charged defect's values depend on where its electrons go, and have the Fermi level tied to the valence band's top unless they name the conduction band. Where a strain splits either edge, dipoles and slopes take its mean. The barrier is the saddle's energy over the lowest form's, which needn't lie beside it, and leaves out the defect's formation. The migration dipole is the saddle's less the mean over the lowest form's orientations, and a positive migration volume means that pressure raises the barrier. Under biaxial strain the crystal is a film on the named plane with a free face, and under uniaxial stress a bar along the named direction with free sides, both by linear elasticity. Slopes are for the printed orientation under each equivalent plane or direction. The series takes at each sign the one that lowers the energy most, as if the defect could turn, and does so for the form and the saddle separately, so it gives the easiest copy of this hop, which needn't be enough for long-range travel. The barrier's slopes hold only while a strain splits the lowest form's orientations by less than kT.", "notes": ["Another saddle on the path lay within 0.15 eV of this one, and could become the highest under strain.", "This charge needn't be the stable one at a given Fermi level.", "PBEsol has no value for the lowest form, since an atom moved 0.36 Å from r²SCAN's structure."], "host_crystal": {"space_group": "I4_1/amd", "a_b_c_Å": {"r²SCAN": [6.623, 6.623, 5.988], "HSE06": [6.616, 6.616, 5.966], "PBEsol": [6.616, 6.616, 5.976], "DD-r²SCAN": [6.585, 6.585, 5.952]}, "volume_per_atom_Å3": {"r²SCAN": 10.94, "HSE06": 10.88, "PBEsol": 10.9, "DD-r²SCAN": 10.75}, "bulk_modulus_GPa": {"r²SCAN": 223, "HSE06": 223, "PBEsol": 217, "DD-r²SCAN": 238}, "elastic_constants_in_r²SCAN_GPa": {"C11": 417, "C12": 66, "C13": 154, "C33": 480, "C44": 110, "C66": 49}, "band_gap_eV": {"r²SCAN": 5.24, "HSE06": 6.49, "PBEsol": 4.7, "DD-r²SCAN": 7.79}, "gap_under_pressure_meV_per_GPa": {"r²SCAN": 27.6, "HSE06": 27.5, "PBEsol": 25.8, "DD-r²SCAN": 26.8}}, "lowest_form": {"charge": -1, "net_spin_μB": 0, "structure_in_r²SCAN": {"point_group_within_0.1_Å": "1", "in_words": "One B has 1 O at 1.33 Å, 1 Si at 1.87 Å and 1 Zr at 2.21 Å, and lies 0.61 Å from a site of O, which in the perfect crystal has 3 neighbours at a mean 2.01 Å. One O has 1 B at 1.33 Å and 2 Zr at 2.08 to 2.10 Å, and lies 0.84 Å from a site of O, which in the perfect crystal has 3 neighbours at a mean 2.01 Å. The host's other largest moves are O by 0.65 Å, O by 0.46 Å, O by 0.44 Å and Si by 0.32 Å.", "nearest_atoms_Å": ["O 0.01 0.27 0.61", "B -0.01 -0.27 -0.61", "Si -1.75 -0.19 -1.33", "Zr -1.51 -0.08 1.99", "Zr 2.04 -0.11 0.20", "O 0.35 -0.23 2.85", "O 2.25 -1.42 -1.72", "O -1.89 -1.38 -2.42"]}, "Bader_charges_and_volumes_in_r²SCAN": "B -0.17 e and 11.6 Å³; O -1.46 e and 11.6 Å³; the perfect host's O -1.52 e and 13.3 Å³; the perfect host's Si +3.32 e and 2.8 Å³; the perfect host's Zr +2.77 e and 9.6 Å³", "elastic_dipole_eV": {"r²SCAN": [25.6, 8.3, 29.6, 1.9, 1.3, -0.6], "HSE06": [25.9, 8.7, 30.4, 1.6, 1.3, -0.5], "DD-r²SCAN": [26.6, 8.7, 31.2, 2.1, 1.1, -0.7]}, "relaxation_volume_Å3": {"r²SCAN": 14.1, "HSE06": 14.3, "DD-r²SCAN": 13.8}, "relaxation_volume_with_the_Fermi_level_at_the_conduction_band_Å3": {"r²SCAN": 9.7, "HSE06": 9.9, "DD-r²SCAN": 9.5}}, "saddle": {"charge": -1, "net_spin_μB": 0, "structure_in_r²SCAN": {"point_group_within_0.1_Å": "1", "in_words": "One B lies between the sites, with 1 O at 1.40 Å and 1 Si at 1.95 Å. One O has 1 B at 1.40 Å, 1 Zr at 2.00 Å and 1 Zr at 2.22 Å, and lies 0.55 Å from a site of O, which in the perfect crystal has 3 neighbours at a mean 2.01 Å. The host's other largest moves are O by 0.78 Å, O by 0.61 Å and Si by 0.43 Å.", "nearest_atoms_Å": ["O 0.46 0.08 -0.52", "B -0.46 -0.08 0.52", "Si 0.49 -1.67 1.12", "Zr 0.86 2.02 -0.78", "Zr 0.73 -1.41 -2.14", "O -3.13 -0.38 0.39", "O -0.51 -2.17 2.29"]}, "Bader_charges_and_volumes_in_r²SCAN": "B -0.15 e and 11.1 Å³; O -1.47 e and 11.4 Å³", "elastic_dipole_eV": {"r²SCAN": [9.6, 14.1, 23.8, -11.0, 0.8, 6.1], "HSE06": [9.5, 14.7, 24.2, -11.3, 0.3, 6.8], "PBEsol": [5.4, 15.0, 19.0, -8.5, 0.0, 5.4], "DD-r²SCAN": [9.7, 13.9, 25.0, -12.1, 0.7, 7.1]}, "relaxation_volume_Å3": {"r²SCAN": 10.3, "HSE06": 10.4, "PBEsol": 8.9, "DD-r²SCAN": 9.9}, "relaxation_volume_with_the_Fermi_level_at_the_conduction_band_Å3": {"r²SCAN": 5.9, "HSE06": 6.0, "PBEsol": 4.8, "DD-r²SCAN": 5.6}}, "hop": {"largest_moves_between_its_ends": "B by (1.3, -0.1, -0.4) Å", "barrier_eV": {"r²SCAN": 1.22, "HSE06": 1.28, "DD-r²SCAN": 1.29}, "migration_dipole_eV": {"r²SCAN": [-7.4, -2.8, -5.8, -11.0, 0.8, 6.1], "HSE06": [-7.7, -2.6, -6.2, -11.3, 0.3, 6.8], "DD-r²SCAN": [-7.9, -3.7, -6.2, -12.1, 0.7, 7.1]}, "migration_volume_Å3": {"r²SCAN": -3.8, "HSE06": -3.9, "DD-r²SCAN": -3.9}, "slopes_of_the_barrier": {"meV_per_%_of_biaxial_strain": {"(0 0 1)": {"r²SCAN": 64, "HSE06": 64, "DD-r²SCAN": 77}}, "meV_per_%_of_strain_under_uniaxial_stress": {"[1 0 0]": {"r²SCAN": 54, "HSE06": 57, "DD-r²SCAN": 58}, "[0 1 0]": {"r²SCAN": 7, "HSE06": 4, "DD-r²SCAN": 14}}}, "classical_rates_with_an_assumed_prefactor_of_1e13_per_s": {"at_400_°C": {"log10_of_hops_per_s": {"r²SCAN": 3.9, "HSE06": 3.4, "DD-r²SCAN": 3.3}, "factor_at_1_GPa_of_pressure": {"r²SCAN": 1.5, "HSE06": 1.5, "DD-r²SCAN": 1.5}, "range_of_the_methods_in_decades": 0.6}}}, "agreement_of_the_methods": "Each of the defect's volumes and slopes has 3 to 4 methods. Of the 8 that aren't close to zero, they agree on every sign, and their range is a median 11% of the largest size.", "series_in_r²SCAN": {"hydrostatic_pressure": {"volume_change_%": [-1.5, 0.0, 1.5], "pressure_GPa": [3.48, 0.0, -3.21], "lowest_form": {"mean_distance_from_B_to_its_1_nearest_O_Å": [1.336, 1.333, 1.331]}, "saddle": {"mean_distance_from_B_to_its_1_nearest_O_Å": [1.401, 1.397, 1.396]}, "barrier_eV": [1.132, 1.216, 1.289]}, "biaxial_strain_on_(0 0 1)": {"strain_%": [-2.0, -1.0, 0.0, 1.0, 2.0], "stress_GPa": [-8.51, -4.05, 0.0, 3.64, 6.89], "volume_change_per_unit_strain": 1.36, "lowest_form": {"mean_distance_from_B_to_its_1_nearest_O_Å": [1.335, 1.334, 1.333, 1.333, 1.334]}, "saddle": {"mean_distance_from_B_to_its_1_nearest_O_Å": [1.408, 1.4, 1.397, 1.399, 1.399]}, "barrier_eV": [1.053, 1.143, 1.216, 1.272, 1.314]}, "uniaxial_stress_along_[1 0 0]_unless_another_is_named": {"strain_%": [-1.0, 0.0, 1.0], "stress_GPa": [-3.81, 0.0, 3.53], "volume_change_per_unit_strain": 0.65, "lowest_form": {"direction": ["[0 1 0]", null, "[1 0 0]"], "mean_distance_from_B_to_its_1_nearest_O_Å": [1.332, 1.333, 1.332]}, "saddle": {"direction": ["[1 0 0]", null, "[0 1 0]"], "mean_distance_from_B_to_its_1_nearest_O_Å": [1.402, 1.397, 1.402]}, "barrier_eV": [1.253, 1.216, 1.313]}}, "run_times": ["r²SCAN relaxation and search for lower states of the perfect supercell, in the DFT code (180 atoms): 416 s on 8 vCPUs (AMD EPYC).", "r²SCAN relaxation and search for lower states, in the DFT code (181 atoms): 732 s on 8 vCPUs (AMD EPYC 9755).", "r²SCAN relaxations and searches for lower states under strain of the perfect supercell, in the DFT code, 4 runs (180 atoms): 612 to 976 s each on 8 vCPUs (AMD EPYC).", "r²SCAN relaxations and searches for lower states under strain, in the DFT code (181 atoms): 4,923 s on 8 vCPUs (AMD EPYC 9755).", "r²SCAN saddle search and search for lower states, in the DFT code (181 atoms): 2,497 s on 8 vCPUs (AMD EPYC 9755).", "r²SCAN saddle searches and searches for lower states under strain, in the DFT code (181 atoms): 9,727 s on 8 vCPUs (AMD EPYC 9755).", "HSE06 relaxation and search for lower states of the perfect supercell, in the DFT code (180 atoms): 40 s on one H100.", "HSE06 relaxation and search for lower states, in the DFT code (181 atoms): 41 s on one H100.", "HSE06 saddle search and search for lower states, in the DFT code (181 atoms): 50 s on one H100.", "PBEsol relaxation and search for lower states of the perfect supercell, in the DFT code (180 atoms): 130 s on 8 vCPUs (AMD EPYC).", "PBEsol relaxation and search for lower states, in the DFT code (181 atoms): 225 s on 8 vCPUs (AMD EPYC 9755).", "PBEsol saddle search and search for lower states, in the DFT code (181 atoms): 389 s on 8 vCPUs (AMD EPYC 9755).", "DD-r²SCAN relaxation and search for lower states of the perfect supercell, in the DFT code (180 atoms): 60 s on one H100.", "DD-r²SCAN relaxation and search for lower states, in the DFT code (181 atoms): 63 s on one H100.", "DD-r²SCAN saddle search and search for lower states, in the DFT code (181 atoms): 178 s on one H100."]}